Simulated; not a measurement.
{"step": "Mo((CH3)3CN)(N(CH3)2)* → Mo((CH3)3CN)* + N(CH3)2*", "face": "hexagonal MoSi₂(10-11)", "about": "Part of a network of reactions for the thermal atomic layer deposition of MoSi2 on itself. The slab was cut from the crystal at rev-vdW-DF2's lattice (a = 4.612, c = 6.600 Å), and is 6.8 Å thick, with its lowest 45% of atoms held and Si outermost. In rev-vdW-DF2 it had the lowest surface energy, by only 0.7%, of 24 endings of 6 low-index faces that aren't polar, each in its smallest cell, at chemical potentials midway between those of the film's equilibria with its two neighbouring solids. In rev-vdW-DF2's tests of this slab with Cl, CO and an adatom, a finer k-mesh than the energies' moved an energy of adsorption by up to 0.02 eV (1.5%), a wider cell (where the site was the same) by 0.02 eV (1.3%), and more held layers by 0.03 eV (2.0%), where the percentages are of those energies' mean size. The solid MoSi2 of a cycle's reactions is the usual form, against which this one's static energy is +0.028 eV an atom in rev-vdW-DF2. The film is taken to be this form of the crystal, though it may grow in another, or be amorphous.", "method": "Plane-wave PAW DFT in our DFT code. rev-vdW-DF2 made the structures and vibrations, from starts that learned potentials proposed, and r²SCAN+rVV10, optB88-vdW and RPBE are single points on those structures. optB88-vdW is close kin to rev-vdW-DF2, so their agreement shows little, and RPBE has no dispersion, so it binds large fragments too weakly. A star marks what is adsorbed. Each fragment is alone in its cell on a clean face, where a film that grows is crowded and rough. Energies are electronic, with no zero-point energy unless they say so. The slab is Mo18Si42, with its lowest 27 atoms held, in a cell of 1.07 nm² by 25 Å, with a dipole correction. Its k-mesh is 2×2 shifted for structures and 3×3 for energies, which are extrapolated from a Gaussian smearing of 0.2 eV. Each energy had a search for lower electronic states. rev-vdW-DF2's also tested for a magnet, and the other methods have spin only where it found one. Wavenumbers are with the slab held still, so by the reduced mass the stretch of a bond to one of its atoms is too low, by up to about half where that atom is much the lighter. Reactants and products are each at their lowest found, and apart, from runs that aren't among those timed here. Atoms count as bonded within 1.22 times the sum of their covalent radii plus 0.1 Å, and hollows of different stacking aren't told apart.", "search": "The learned potential PET-MAD began 18 scans and 40 guesses with the bonds half made, and refined the lowest, which it also tried at 24 other places. Another learned potential climbed from 32 copies of the lowest tops. DFT tried 2 of the lowest paths, and a lower one may exist. Moves between sites and conformers are taken to be faster than the step. One calculator jumped between all these structures, which is the likely cause of any warning on its trajectory's energy.", "known_errors": ["Against 15 barriers of small molecules on Ru, Rh, Ir and NiAl, derived from measurements (three are those of functionals that match molecular beams, one of them RPBE), the mean absolute error was 0.41 eV (46% of the mean size) in rev-vdW-DF2, 0.50 (55%) in r²SCAN+rVV10, 0.35 (39%) in optB88-vdW and 0.16 (18%) in RPBE. On average rev-vdW-DF2 put the 7 from the gas 0.56 eV (77%) too low, the 5 splittings on the surface 0.29 eV (31%) too low and the 3 recombinations 0.28 eV (22%) too high. In rev-vdW-DF2, 29 differences between them of over 0.2 eV (0.87 on average) were 58% off, and 86% had the right sign. So rev-vdW-DF2 missed our pass mark (0.2 eV and 25%, with differences under 50% off and 85% right in sign). RPBE met it. Trends between faces are barely tested. No measured case had a halogen, a precursor or a large ligand, or was on Mo or a silicide.", "In all 26 whole reactions that were checked against tabulated enthalpies (of metal halides, carbonyls and RuO₄), all four methods put the way from the gaseous precursor to the film too far uphill, by a mean 1.6 to 1.9 eV a molecule (47% to 57% of the mean size). Their spread doesn't show this error, and how it's shared among the steps is unknown.", "A random 162 steps were searched again on PET-MAD alone, about three times as hard and from another seed. In rev-vdW-DF2 its top was over 0.1 eV lower (about 14% of a typical barrier) in 24, and that much higher in 11. Only 10 of the lower ones were converged saddles that lead to the products, and those were at most 0.5 eV lower.", "As a test of the program alone, VASP made r²SCAN+rVV10 single points on the same structures for 1099 steps of smaller fragments without spin. Its barriers differed from our DFT code's by a mean 0.004 eV (0.6% of their mean size), and by at most 0.03."], "top_above_the_reactants_eV": {"rev-vdW-DF2": 0.66, "r²SCAN+rVV10": 0.96, "optB88-vdW": 0.51, "RPBE": -0.21, "range": "1.17 eV, 200% of their mean size (0.45 eV without RPBE)"}, "reaction_energy_eV": {"rev-vdW-DF2": -0.47, "r²SCAN+rVV10": -0.55, "optB88-vdW": -0.42, "RPBE": -0.81, "range": "0.39 eV, 69% of their mean size (0.13 eV without RPBE)", "signs": "agree"}, "rates": {"about": "By transition-state theory, at kT/h over the highest in free energy of the top and the two sides, with no tunnelling, diffusion or count of equivalent paths. Where two fragments meet, a constant is per site, and is to be multiplied by both coverages. The adsorbate's atoms vibrate harmonically on a rigid slab, with imaginary modes and those under 50 cm⁻¹ raised to that, which understates the entropy of what is loosely bound.", "°C": [200, 300, 400], "forward": {"rev-vdW-DF2_zero_point_change_to_the_top_eV": 0.0, "rev-vdW-DF2_prefactor_over_the_top_at_300_°C_per_s": "1.1e+14", "log10_rate_constant_per_s": {"rev-vdW-DF2": [7.0, 8.3, 9.2], "r²SCAN+rVV10": [3.7, 5.6, 6.9], "optB88-vdW": [8.5, 9.5, 10.3], "RPBE": [13.0, 13.1, 13.1], "range": [9.3, 7.5, 6.2], "range_without_RPBE": [4.8, 3.9, 3.4]}}, "backward": {"rev-vdW-DF2_zero_point_change_to_the_top_eV": 0.0, "rev-vdW-DF2_prefactor_over_the_top_at_300_°C_per_s": "4.0e+13", "log10_rate_constant_per_s": {"rev-vdW-DF2": [1.5, 3.7, 5.2], "r²SCAN+rVV10": [-2.5, 0.3, 2.3], "optB88-vdW": [3.6, 5.4, 6.6], "RPBE": [3.9, 5.5, 6.6], "range": [6.4, 5.2, 4.3], "range_without_RPBE": [6.1, 5.1, 4.3]}}}, "in_rev-vdW-DF2": {"apart": {"Mo((CH3)3CN)(N(CH3)2)*": "Mo to 2 Mo and 3 Si; N to 1 Mo and 1 Si; N to 1 Si", "Mo((CH3)3CN)*": "Mo to 2 Mo and 4 Si; N to 2 Si", "N(CH3)2*": "N to 2 Si"}, "along_the_path": {"before": {"eV_against_the_top_on_the_structures_mesh": -0.19, "parting_Mo1–C16_Å": 2.89, "bonded": "Mo to 1 Mo and 4 Si; N to 1 Si"}, "top": {"eV_against_the_top_on_the_structures_mesh": 0.0, "parting_Mo1–C16_Å": 3.94, "bonded": "Mo to 1 Mo and 5 Si; N to 1 Si"}}, "at_the_top": {"bonds_to_the_slab_Å": {"Mo1–Si(s)": [2.51, 2.52, 2.54, 2.7, 3.04], "Mo1–Mo(s)": [2.92], "N20–Si(s)": [1.77]}, "own_bonds_Å": {"C2–C6": 1.54, "C6–C7": 1.54, "C6–C11": 1.54, "Mo1–N15": 1.76, "C6–N15": 1.44, "C16–N20": 1.47, "N20–C21": 1.47}, "bader_charge_e": -0.35, "bader_charges_e": {"Mo1": 0.9, "C2": 0.03, "C6": 0.39, "C7": 0.02, "C11": 0.02, "N15": -1.01, "C16": 0.31, "N20": -1.4, "C21": 0.32}, "work_function_eV": {"clean": 5.07, "with_it": 4.04}, "d_band_centre_of_the_bonded_atoms_when_clean_eV": -0.28, "largest_move_of_a_slab_atom_Å": 1.05, "wavenumbers_cm-1": "12 25 34 51 101 102 113 128 140 175 197 212 214 232 267 269 280 288 290 344 350 352 515 527 538 557 785 898 900 921 934 1006 1009 1024 1068 1110 1111 1117 1186 1187 1205 1223 1334 1336 1368 1383 1406 1415 1416 1427 1429 1431 1433 1437 1441 1448 1462 2883 2890 2934 2938 2942 2954 2959 3005 3009 3012 3014 3016 3019 3021 3027", "structure_Å": "Mo1 0.00 0.00 0.98; C2 0.40 -0.60 4.92; H3 1.19 0.15 4.78; H4 0.58 -1.14 5.86; H5 -0.57 -0.07 4.99; C6 0.38 -1.58 3.73; C7 1.74 -2.29 3.60; H8 1.95 -2.88 4.51; H9 1.74 -2.96 2.73; H10 2.54 -1.55 3.46; C11 -0.76 -2.60 3.90; H12 -0.79 -3.29 3.04; H13 -0.60 -3.19 4.82; H14 -1.73 -2.09 3.97; N15 0.15 -0.82 2.54; C16 -0.49 3.56 2.59; H17 -0.56 3.05 3.57; H18 -0.24 4.63 2.77; H19 -1.46 3.51 2.08; N20 0.56 2.91 1.79; C21 1.85 3.02 2.48; H22 1.80 2.51 3.46; H23 2.66 2.58 1.89; H24 2.09 4.09 2.65; Mo(s) 0.09 1.10 -1.72; Si(s) 1.07 -1.25 -0.91; Si(s) -2.11 -0.07 -0.40; Si(s) 0.33 2.87 0.04; Si(s) 2.17 0.87 -0.01; Si(s) -0.95 -2.34 0.03"}}, "notes": ["In RPBE the top lies below the reactants or the products, so the barrier is only the rise to the higher of those."], "notes_on_the_results": {"doubts": ["The top moves an atom of the slab by 1.05 Å, so it doesn't simply lie on the face as that was cut."]}, "run_times": ["a search for a fragment's poses with the learned potential PET-MAD (84 atoms): 1,356 s on 16 vCPUs (Intel Xeon).", "a search for a step's saddles with the learned potential PET-MAD (84 atoms): 1,742 s on 16 vCPUs (Intel Xeon).", "rev-vdW-DF2 search for a saddle and its ends in our DFT code, with the learned potential PET-MAD choosing the steps, 2 runs (84 atoms): 973 to 6,239 s each on 16 vCPUs (Intel Xeon).", "rev-vdW-DF2 relaxation of a slab in our DFT code (60 atoms): 35 s on 16 vCPUs (Intel Xeon).", "rev-vdW-DF2 single point on a slab in our DFT code, with a search for lower electronic states, 3 runs (60 to 84 atoms): 21 to 569 s each on 16 vCPUs (AMD EPYC, Intel Xeon).", "r²SCAN+rVV10 single point on a slab in our DFT code, with a search for lower electronic states, 2 runs (60 to 84 atoms): 94 to 156 s each on 16 vCPUs (Intel Xeon).", "optB88-vdW single point on a slab in our DFT code, with a search for lower electronic states, 2 runs (60 to 84 atoms): 38 to 55 s each on 16 vCPUs (AMD EPYC, Intel Xeon).", "RPBE single point on a slab in our DFT code, with a search for lower electronic states, 2 runs (60 to 84 atoms): 33 to 95 s each on 16 vCPUs (Intel Xeon).", "searches for saddles and their ends with a learned potential, and not DFT (84 atoms): 13 s on one shared H100.", "rev-vdW-DF2 force constants of an adsorbate by finite differences in our DFT code, 4 runs (84 atoms): 349 to 1,156 s each on 16 vCPUs (AMD EPYC, Intel Xeon)."]}